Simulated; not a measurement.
{"formula": "La3Al11", "space_group": "Immm", "property": "Seebeck coefficient against doping and temperature", "of": {"carriers": "electrons"}, "method": {"name": "Boltzmann equation at a constant relaxation time, on r²SCAN's bands with spin–orbit coupling", "program": "The DFT code and BoltzTraP2 26.3.1", "known_error": "In our tests on six undoped semimetals at 300 K, it had the wrong sign in four, and missed the measured coefficients by 9 to 177 μV/K. In later tests with the DFT code on ScAs and WSi₂, whose bands overlap by over 1 eV, it had the right signs, and missed their small coefficients by up to 7 μV/K. Our only test on a doped crystal whose bands overlap by over 0.1 eV in r²SCAN was Cu₃SbSe₄, which is really a semiconductor, and there it missed measured coefficients by up to 340 μV/K."}, "notes": ["Each mass is that of one parabolic band with as many electrons and the same conductivity or Seebeck coefficient. Those are of the electrons alone, and count the undoped crystal's own among them.", "The values without an axis are for grains of all orientations side by side.", "While one sign of carrier conducts, the coefficient depends on how the relaxation time changes with energy, and not on its length. The second set of values has scattering in proportion to the density of states, which in doped crystals missed measurements by more, nearly always falling short, and sometimes had the wrong sign. Among undoped semimetals it had the measured sign in CoSi, NbP, NbAs, TaAs and ScAs, but on r²SCAN's bands not in Fe₂VAl.", "Doping only moves the Fermi level in the static crystal's bands, which is crude at 10²¹ per cm³. Phonon drag and polarons are left out, and whether the crystal can be so doped or so heated isn't calculated."], "caution": "Some of these results are doubtful; see the notes after them.", "values": {"seebeck_coefficient_microvolt_per_K": null}, "structure": {"cell": {"a": 4.435, "b": 10.064, "c": 13.168}, "sites": [["La", "2a", 0, 0, 0], ["La", "4i", 0, 0, 0.3166], ["Al", "2d", 0.5, 0, 0.5], ["Al", "4h", 0, 0.2165, 0.5], ["Al", "8l", 0, 0.2742, 0.1358], ["Al", "8l", 0, 0.3663, 0.3337]], "relaxed_in": "r²SCAN", "starting_structure": "a calculated one from the Materials Project"}, "ground_state": {"method": "r²SCAN", "program": "dft", "energy_above_hull_meV_per_atom": 0, "magnetic_order": "none"}, "notes_on_the_results": {"notes": ["The interpolation misses further points by about 39 meV, which is more than our check allows. So the figures are only a guide, and aren't counted as this crystal's values.", "The undoped crystal's own electrons and holes change the coefficient by 10 μV/K or more up to 10²¹ per cm³ at 300 K, up to 10²¹ at 600 K and up to 10²¹ at 900 K, and the second set's often at heavier doping and lower temperature too. Those values, of which some even have their sign reversed, hang on the overlap, and on giving electrons and holes the same relaxation time. r²SCAN can close a real gap.", "The bands have an overlap of 1.13 eV, against an overlap of 0.94 eV without spin–orbit coupling. A narrow gap or an overlap can change much with the method, and these results with it. r²SCAN puts empty f bands too low and filled ones too high, so these results would be unreliable if the narrow f bands of La lay near a band edge, which this calculation doesn't tell.", "Within 0.3 eV of their bottom, the conduction bands have minima at a point near k = (0, 0.61, 0.01) (2 valleys), at a point near k = (0.29, 0.42, 0) (4 valleys, 0.08 eV higher), at a point near k = (0.07, 0.5, 0.49) (4 valleys, 0.19 eV higher) and at a point near k = (0.14, 0.32, 0.13) (8 valleys, 0.26 eV higher). Here k is in the reciprocal axes of the conventional cell. Valleys with a barrier of under 15 meV between them count as one.", "BoltzTraP2 interpolated the bands from 720 k-points that symmetry leaves distinct, and misses further points in and around the overlap by about 39 meV.", "If the real crystal has a gap, even HSE06 may leave it too narrow or closed, since the structure was relaxed without one, which can move the bonds that set it.", "The undoped values hang on the overlap, and the coefficient above all on the assumption that electrons and holes have the same relaxation time. At 600 and 900 K the two sets disagree even in its sign, so the bands alone don't settle it.", "The highest power factor is sought among the dopings of 10¹⁷ to 10²¹ per cm³ that give the coefficient the carriers' own sign, and leave the Fermi level within 0.5 eV of the overlap. At 300, 600 and 900 K it is still rising at one of those limits. At 300, 600 and 900 K its coefficient is under 100 μV/K in size, so the carriers' own conduction of heat would leave a poor thermoelectric."]}, "run_times": {"this_property": ["r²SCAN+SOC single point with band energies, 4 runs (14 atoms, 192 k-points): from 28 s (bands at 30 k-points) to 92 s (bands at 265 k-points) on 16 vCPUs (AMD EPYC), summing to 4.6 min.", "BoltzTraP2, band interpolation and Boltzmann transport (14 atoms, 21 bands, 720 irreducible k-points): 15 s on 4 vCPUs (AMD EPYC).", "BoltzTraP2, band interpolation and search for valleys (14 atoms, 21 bands, 720 irreducible k-points): 10 s on 4 vCPUs (AMD EPYC).", "Together these used 75 vCPU-minutes."]}}